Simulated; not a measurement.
{"formula": "Ti3BBi", "space_group": "Cmcm", "property": "optical response and colour of a metal", "method": {"name": "r²SCAN", "program": "dft", "known_error": "In our tests on 21 metals, its reflectance near 633 nm missed the measured one by 4 percentage points in the median, but by 19 to 28 in copper, TiN and AuAl₂, and in an earlier test by 38 in VN."}, "notes": ["The spectrum is that of independent particles, without local fields or spin–orbit coupling. The free electrons' damping isn't calculated, but taken as 0.1 eV. The transitions between bands are smeared by 0.1 eV, and their lifetimes, which would smooth peaks and dips, are left out.", "A reflectance is a flat surface's at normal incidence, and the colour is that of its mirror reflection in daylight. They and ε are means over polarisations. The film is free-standing and has that mean ε, and the sunlight is AM1.5G. The sphere is far smaller than the wavelength, and a value for a range is a mean over photon energy. The dip is the lowest clear local minimum from 390 to 750 nm, and its place is only rough.", "The lowest plasmon is taken as the first energy at which ε₁ rises through zero with an ε₂ under 2, or under 5 if that zero is sharp. The strongest peak of energy loss can lie far higher. Over 8 eV ε₁ often grazes zero, so the plasmon can be many eV wide, and another zero could have counted. Its energy hasn't been tested against measurement."], "values": {"unscreened_plasma_energy_of_free_electrons_eV": 3.32, "least_unscreened_plasma_energy_over_polarisations_eV": 2.86, "polarisation_of_plasmon_and_onset": "along a", "lowest_plasmon_eV": 17.83, "interband_onset_eV": null, "reflectance_percent": {"450 nm": 45, "550 nm": 50, "633 nm": 49, "650 nm": 49}, "permittivity_at_633_nm": {"ε1": 5.8, "ε2": 19}, "dip_in_reflectance": {"wavelength_nm": 430, "reflectance_percent": 43}, "interband_ε2": {"0.5 eV": 37, "0.75 eV": 26, "1 eV": 25, "1.25 eV": 23, "1.5 eV": 22, "2 eV": 19, "3 eV": 14, "5 eV": 11}, "colour_CIELAB": {"L*": 76, "a*": -2, "b*": 4, "C*": 5}, "sunlight_absorbed_by_an_opaque_piece_percent": 48, "daylight_through_a_10_nm_film_percent": 24, "width_of_hyperbolic_range_eV": 0.0, "absorption_of_a_small_sphere_in_water_um2_per_um3": {"400 to 700 nm": 14, "700 to 1350 nm": 5.4}, "mean_interband_ε2_from_800_to_2500_nm": 25}, "structure": {"cell": {"a": 3.418, "b": 11.223, "c": 8.701}, "sites": [["Ti", "4c", 0, 0.0333, 0.25], ["Ti", "8f", 0, 0.3783, 0.0431], ["B", "4a", 0, 0, 0], ["Bi", "4c", 0, 0.747, 0.25]], "relaxed_in": "r²SCAN", "starting_structure": "a calculated one from the Open Quantum Materials Database"}, "ground_state": {"method": "r²SCAN", "program": "dft", "energy_above_hull_meV_per_atom": 88, "magnetic_order": "none"}, "notes_on_the_results": {"notes": ["The free electrons' plasma energy is 3.32 eV (3.9 along a, 2.9 along b and 3.1 along c). The plasmon is given for light polarised along a, where the crystal conducts best. That polarisation's ε₁ first rises through zero at 1.19 eV, but with an ε₂ of 21 that is too damped to count as a plasmon. The lowest zero that is sharp, or has little loss, is the plasmon at 17.83 eV.", "For light polarised along a, the ε₂ of the transitions between bands is already over 1 at 0.3 eV, the lowest energy that is looked at, so no onset is given. A clear window, in which it stays under 1 just above the plasmon, is looked for only where the plasmon lies under 5 eV.", "The absorption of a small sphere of it in water has no strong, clear peak between 0.5 and 5 eV, but rises to 48 μm² per μm³ by 5 eV. The sphere's plasmon needs ε₁ near −3.5 and a small ε₂.", "From 0.63 eV to 1.18 eV, ε₁ is negative for one polarisation and positive for another, and that is the widest of several such stretches. But to count as hyperbolic it has to be larger in size than ε₂ in both, and no such range is 0.05 eV wide. Within that stretch it comes nearest at 0.72 eV, where ε is −10 + 32i along a, −5.0 + 34i along b and 7.5 + 23i along c."]}, "run_times": {"this_property": ["r²SCAN single point with independent-particle optics (10 atoms, 432 k-points, 216-point k-mesh for the optics, 136 bands, k·p interpolation between the k-points): 68 s on 4 vCPUs (AMD EPYC)."]}}